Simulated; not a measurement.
{"series": "Knocking atoms off amorphous HfO₂ with 6.7 OH per nm², then modified (OH replaced by F: 1 in the cell, or 0.8 per nm²), along the normal", "what_changes": "the kicked atoms", "about": "These values are gathered from the members' own records, and the series may have further members that aren't given here. A pair of members is compared in the methods that have both. The methods disagree on it if two put it in opposite orders, each by more than any stated margin, and it's otherwise too close to tell if one is within that margin. Signs are counted likewise. A percentage is null where the mean size is within the margin. Agreement between methods doesn't show that they're right.", "quantities": [{"quantity": "the least kick that takes it off, in eV", "methods_and_checks": ["Molecular dynamics in r²SCAN in VASP, on few k-points, with each threshold found to within 3%. Where surfaces are compared, each has one site, chosen for its few bonds to the host, and beside a foreign atom if any is. It needn't be the easiest site. A group's atoms all get the same velocity, and the threshold for a recoil of just one of them could be quite different. A sample was searched again in other functionals. Three thresholds in r²SCAN were checked against electron-beam damage. A threshold's largest part is the energy to free an atom, which was checked by 24 elements' cohesive energies, without zero-point or spin–orbit terms. In r²SCAN those are a mean of 0.36 eV (6%) off, and the differences between elements 0.51 eV (25%), of which 94% have the right sign. The three thresholds meet the marks that were set beforehand, and those differences miss theirs, of 20%. Neither check has a surface of this sort, so it's unchecked."], "members": [{"member": "F from atom 102, with 1 bond to Hf", "note": "Its own record lists doubts.", "r²SCAN": 8.17}, {"member": "HfF from atom 63, with 6 bonds to O", "note": "HfF(OH)₄ leaves. Its own record lists doubts.", "r²SCAN": 15.2}]}, {"quantity": "the frozen removal energy, in eV", "methods_and_checks": ["In VASP, on few k-points. The energy to take the kicked atoms far away with every atom frozen, theirs and the slab's, as single points on the r²SCAN structure. The slab and the free atoms are each neutral, and each the lowest that a few starting spins led to. The other methods start from r²SCAN's electronic states, and only rVV10 has long-range dispersion. Nothing relaxes, so it's more than a desorption energy. It can't be measured."], "members": [{"member": "F from atom 102, with 1 bond to Hf", "note": "Its own record lists doubts.", "r²SCAN": 7.41, "r²SCAN+rVV10": 7.44, "PBEsol": 7.65, "RPBE": 7.03, "HSE06": 7.21}, {"member": "HfF from atom 63, with 6 bonds to O", "note": "Its own record lists doubts.", "r²SCAN": 20.36, "r²SCAN+rVV10": 20.67, "PBEsol": 20.05, "RPBE": 17.86, "HSE06": 20.42}], "agreement": {"margin": 0.1, "all methods": {"on_each_member's_sign": {"agree": 2, "disagree": 0}, "on_each_pair's_order": {"agree": 1, "disagree": 0}}, "r²SCAN+rVV10 against r²SCAN": {"on_each_member's_sign": {"agree": 2, "disagree": 0}, "on_each_pair's_order": {"agree": 1, "disagree": 0}, "mean_difference": 0.17, "mean_absolute_difference_as_percent_of_the_mean_size": 1.2, "mean_absolute_difference_in_changes_between_members_as_percent_of_their_mean_size": 2.2}, "PBEsol against r²SCAN": {"on_each_member's_sign": {"agree": 2, "disagree": 0}, "on_each_pair's_order": {"agree": 1, "disagree": 0}, "mean_difference": -0.035, "mean_absolute_difference_as_percent_of_the_mean_size": 2.0, "mean_absolute_difference_in_changes_between_members_as_percent_of_their_mean_size": 4.2}, "RPBE against r²SCAN": {"on_each_member's_sign": {"agree": 2, "disagree": 0}, "on_each_pair's_order": {"agree": 1, "disagree": 0}, "mean_difference": -1.44, "mean_absolute_difference_as_percent_of_the_mean_size": 10.4, "mean_absolute_difference_in_changes_between_members_as_percent_of_their_mean_size": 16.4}, "HSE06 against r²SCAN": {"on_each_member's_sign": {"agree": 2, "disagree": 0}, "on_each_pair's_order": {"agree": 1, "disagree": 0}, "mean_difference": -0.07, "mean_absolute_difference_as_percent_of_the_mean_size": 0.9, "mean_absolute_difference_in_changes_between_members_as_percent_of_their_mean_size": 2.0}}}]}